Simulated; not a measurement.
{"formula": "C17H15NO", "space_group": "P-1", "property": "effective masses", "method": {"name": "r²SCAN+rVV10 without spin–orbit coupling or phonons, as the bare bands' conductivity masses, averaged over each edge's carriers at 300 K", "program": "The DFT code and BoltzTraP2 26.3.1"}, "notes": ["A carrier's mass is the harmonic mean over directions.", "The distance to the next band is the least at one k-point, among the states within 0.1 eV of the edge.", "A density-of-states mass gives the effective density of states at 300 K, and can lie under the conductivity mass where a band isn't parabolic.", "Coordinates of k are in the reciprocal axes of the conventional cell.", "The remaining notes are on the crystal's structure and ground state.", "In a crystal of molecules, the gap in r²SCAN+rVV10 was typically 35 to 45% narrower than by G₀W₀ in our tests."], "values": {"electron_mass_mₑ": 4.5, "electron_masses_by_direction_mₑ": {"at 8° from a": 2.1, "at 15° from the normal to the ab plane": 7.2, "at 15° from b": 19}, "electron_density_of_states_mass_mₑ": 5.2, "effective_density_of_conduction_states_at_300_K_per_cm3": 3e+20, "conduction_bottom_at": "zone-boundary point k = (0, 0.5, 0)", "distance_to_the_next_conduction_band_eV": 0.11, "hole_mass_mₑ": 13, "hole_masses_by_direction_mₑ": {"at 13° from the normal to the ac plane": 7.1, "at 26° from the normal to the bc plane": 18, "at 7° from [101]": 25}, "hole_density_of_states_mass_mₑ": 9.5, "effective_density_of_valence_states_at_300_K_per_cm3": 7.3e+20, "valence_top_at": "near k = (−0.31, 0.12, 0.28)", "distance_to_the_next_valence_band_eV": 0.01}, "structure": {"cell": {"a": 7.135, "b": 7.53, "c": 11.716, "alpha": 86.14, "beta": 76.63, "gamma": 84.79}, "sites": [["C", "2i", 0.0254, 0.4234, 0.3445], ["C", "2i", 0.0217, 0.9002, 0.7482], ["C", "2i", 0.0477, 0.6791, 0.06], ["C", "2i", 0.0576, 0.0685, 0.7953], ["C", "2i", 0.0682, 0.8497, 0.1153], ["C", "2i", 0.1543, 0.1316, 0.277], ["C", "2i", 0.1519, 0.6079, 0.6778], ["C", "2i", 0.1779, 0.2928, 0.3215], ["C", "2i", 0.1743, 0.767, 0.7243], ["C", "2i", 0.2414, 0.1454, 0.737], ["C", "2i", 0.2545, 0.6164, -0.0003], ["C", "2i", 0.2998, 0.1455, 0.614], ["C", "2i", 0.3634, 0.7809, 0.9906], ["C", "2i", 0.3615, 0.2186, 0.7976], ["C", "2i", 0.4151, 0.7066, 0.3844], ["C", "2i", 0.4699, 0.7067, 0.2626], ["C", "2i", 0.469, 0.2179, 0.5544], ["H", "2i", 0.0245, 0.4175, 0.8751], ["H", "2i", 0.042, 0.549, 0.3798], ["H", "2i", 0.0387, 0.2913, 1.006], ["H", "2i", 0.2105, 0.0882, 0.5648], ["H", "2i", 0.2735, 0.0297, 0.263], ["H", "2i", 0.2723, 0.508, 0.6589], ["H", "2i", 0.2701, 0.565, 0.913], ["H", "2i", 0.3164, 0.3159, 0.3386], ["H", "2i", 0.3047, 0.0221, 0.0707], ["H", "2i", 0.3124, 0.7905, 0.7423], ["H", "2i", 0.2834, 0.6499, 0.4321], ["H", "2i", 0.3186, 0.5122, 0.0522], ["H", "2i", 0.325, 0.2152, 0.8926], ["H", "2i", 0.3797, 0.6488, 0.2144], ["H", "2i", 0.512, 0.215, 0.4596], ["O", "2i", 0.4696, 0.2023, 0.0641], ["N", "2i", 0.2476, 0.9072, 0.0572]], "relaxed_in": "r²SCAN+rVV10", "starting_structure": "a measured one from the Crystallography Open Database"}, "ground_state": {"method": "r²SCAN+rVV10", "program": "dft", "energy_above_hull_meV_per_atom": 156, "magnetic_order": "none"}, "notes_on_the_results": {"notes": ["The remaining notes are on the crystal's structure and ground state.", "Its volume ends 8% smaller than in the measured structure from which it began. The calculation leaves out thermal and zero-point expansion."], "on_the_method": {"known_error": "We have no test on crystals of molecules or on bands as narrow as its electrons' and holes', whose masses depend strongly on the functional, and whose real carriers often hop as small polarons."}}, "run_times": {"this_property": ["r²SCAN+rVV10 single point with band energies, 5 runs (68 atoms, 18 k-points): from 11 s (bands at 1 k-point) to 2.0 min (bands at 320 k-points) on 16 vCPUs, summing to 4.7 min.", "BoltzTraP2, band interpolation and Boltzmann transport (68 atoms, 6 bands, 290 irreducible k-points): 3 s on 4 vCPUs (AMD EPYC).", "Together these used 75 vCPU-minutes."]}}